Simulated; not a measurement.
{"formula": "La8Sb3PTe4", "space_group": "R-3m", "property": "plasma frequency and Fermi velocity", "method": {"name": "r²SCAN+rVV10", "program": "The DFT code and BoltzTraP2 26.3.1", "known_error": "In our tests on 28 metals, its plasma frequencies missed the measured ones by 13% in the median and were mostly too high, most of all in the magnets Fe and FeSn, at 1.7 and 2.6 times the measured."}, "notes": ["BoltzTraP2 interpolated the bands from 781 irreducible k-points. The sums over the Fermi surface are at 300 K, without spin–orbit coupling. The plasma frequency is Drude's, unscreened. All electrons are taken to have one mean free path λ, which isn't calculated. Correlations that make electrons heavier are left out."], "structure": {"cell": {"a": 9.086, "c": 22.441}, "sites": [["La", "6c", 0, 0, 0.2474], ["La", "18h", 0.1596, 0.8404, 0.5772], ["Sb", "9d", 0.5, 0, 0.5], ["P", "3b", 0, 0, 0.5], ["Te", "3a", 0, 0, 0], ["Te", "9e", 0.5, 0, 0]], "relaxed_in": "r²SCAN+rVV10", "starting_structure": "a calculated one from the Alexandria database"}, "values": {"plasma_frequency_eV": 3.13, "rms_fermi_velocity_1e5_m_per_s": 5.3, "resistivity_times_mean_free_path_1e-16_ohm_m2": 28.2, "lowest_plasma_frequency_eV": 2.99, "highest_plasma_frequency_eV": 3.2, "resistivity_times_mean_free_path_along_best_axis_1e-16_ohm_m2": 27.2, "resistivity_times_mean_free_path_along_worst_axis_1e-16_ohm_m2": 30.4}, "ground_state": {"method": "r²SCAN+rVV10", "program": "dft", "energy_above_hull_meV_per_atom": 16, "magnetic_order": "none"}, "notes_on_the_results": {"notes": ["The plasma frequency is 3.20 eV in the ab plane and 2.99 along c, with a root mean square of 3.13. On their own k-mesh, these sums have 0.45 states per eV and atom at the Fermi level.", "The resistivity times λ is 27.2 × 10⁻¹⁶ Ω m² in the ab plane and 30.4 along c, with a harmonic mean of 28.2."]}, "run_times": {"this_property": ["r²SCAN+rVV10 single point with band energies, 9 runs (16 atoms, 108 k-points): from 15 s (bands at 19 k-points) to 1.9 min (bands at 781 k-points) on 16 vCPUs (AMD EPYC), summing to 9.1 min.", "BoltzTraP2, band interpolation and Boltzmann transport, 5 runs (16 atoms, 6 bands): from 3 s (19 irreducible k-points) to 7 s (781 irreducible k-points) on 4 vCPUs (AMD EPYC), summing to 21 s.", "Together these used 2.5 vCPU-hours."]}}